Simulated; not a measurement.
{"formula": "YZnAl2", "space_group": "Cmcm", "property": "plasma frequency and Fermi velocity", "method": {"name": "r²SCAN", "program": "The DFT code and BoltzTraP2 26.3.1", "known_error": "In our tests on 28 metals, its plasma frequencies missed the measured ones by 13% in the median and were mostly too high, most of all in the magnets Fe and FeSn, at 1.7 and 2.6 times the measured."}, "notes": ["BoltzTraP2 interpolated the bands from 1608 irreducible k-points. The sums over the Fermi surface are at 300 K, without spin–orbit coupling. The plasma frequency is Drude's, unscreened. All electrons are taken to have one mean free path λ, which isn't calculated. Correlations that make electrons heavier are left out."], "values": {"plasma_frequency_eV": 4.01, "rms_fermi_velocity_1e5_m_per_s": 4.53, "resistivity_times_mean_free_path_1e-16_ohm_m2": 15.1, "lowest_plasma_frequency_eV": 3.86, "highest_plasma_frequency_eV": 4.26, "resistivity_times_mean_free_path_along_best_axis_1e-16_ohm_m2": 14.0, "resistivity_times_mean_free_path_along_worst_axis_1e-16_ohm_m2": 17.6}, "structure": {"cell": {"a": 4.296, "b": 10.433, "c": 6.828}, "sites": [["Y", "4c", 0, 0.0815, 0.25], ["Zn", "4c", 0, 0.7921, 0.25], ["Al", "8f", 0, 0.3771, 0.0581]], "relaxed_in": "r²SCAN", "starting_structure": "a calculated one from the Alexandria database"}, "ground_state": {"method": "r²SCAN", "program": "dft", "energy_above_hull_meV_per_atom": 111, "magnetic_order": "none"}, "notes_on_the_results": {"notes": ["The plasma frequency is 4.26 eV along a, 3.91 along b and 3.86 along c, with a root mean square of 4.01. On their own k-mesh, these sums have 0.57 states per eV and atom at the Fermi level.", "The resistivity times λ is 14.0 × 10⁻¹⁶ Ω m² along a, 14.3 along c and 17.6 along b, with a harmonic mean of 15.1."]}, "run_times": {"this_property": ["r²SCAN single point with band energies (8 atoms, 288 k-points, bands at 102 k-points): 31 s on 4 vCPUs (Intel Xeon).", "r²SCAN single point with band energies, 6 runs (8 atoms, 288 k-points): from 5 s (bands at 240 k-points) to 20 s (bands at 1,608 k-points) on 16 vCPUs (Intel Xeon), summing to 68 s.", "BoltzTraP2, band interpolation and Boltzmann transport, 4 runs (8 atoms, 5 bands): from 6 s (102 irreducible k-points) to 21 s (1,608 irreducible k-points) on 4 vCPUs (Intel Xeon), summing to 40 s.", "Together these used 23 vCPU-minutes."]}}